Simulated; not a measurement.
{"material": "amorphous Mg₀.₉Hf₀.₁O₁.₁ on Ge", "family": "amorphous insulators on silicon, germanium and other cubic channels", "design": {"channel": "Ge", "host": "Mg", "guest": "Hf", "share": 0.1, "nitrogen": 0}, "what": "one periodic stack of amorphous Mg₀.₉Hf₀.₁O₁.₁ and Ge(001), with two interfaces", "formula": "Hf7Mg66Ge88O96", "method": "A stack is periodic, with two abrupt interfaces on Ge(001), and has no native oxide, interlayer, hydrogen or fixed charge. The insulator has just enough extra anions to take the electrons of the faces' cut bonds. The insulator was melted and quenched between the faces by the learned potential PET-MAD, with every mass set to 25 u, under restraints that keep the channel whole, its back bonds free of anions, the anions apart and the film unpolarised. Then r²SCAN relaxed it for up to about eight steps at one k-point, with the channel's inner planes held, and lined up the two sides by the potentials at their atoms. The insulator's edges are medians over 6 cells of the glass alone, which PET-MAD quenched and r²SCAN relaxed. They are from PBE0 with 1/ε∞ of exact exchange, in one snapshot of PET-MAD's zero-point and 300 K vibrations. The channel's edges are HSE06's at r²SCAN's lattice, with the valence edge raised as spin–orbit coupling raises r²SCAN's. The code is our DFT code, but for the channel's lattice and spin–orbit shift and the glass's ε∞, which are VASP's.", "check_against_measurements": {"summary": "This method failed its check, against internal photoemission from one group on 12 channels and photoemission from seven groups on silicon. Between channels, a change in the insulator's conduction edge over the channel's valence edge was 0.68 eV off (root mean square), where 0.5 was allowed and predicting no change gives 0.70. A change of insulator was 0.69 eV off for electrons, against 0.64, and 0.87 for holes, against 0.92. Without silica, both were about twice as far off as predicting no change. Against internal photoemission, the conduction edges of insulators other than silica lay 0.5 eV too low on silicon, on average, and 0.5 eV too high on germanium. Barriers for holes were 0.7 eV too high on average, and Al₂O₃'s and HfO₂'s on silicon 0.9 to 2.3 eV too high. Nine of the alloy channels weren't compared, SiGe among them. The channel's gap, which the barrier for electrons subtracts, is unchecked, as are the density, the permittivity and the bonds.", "properties": {}}, "caveats": ["The potential feels no long-range field, and it sets where the ions near the interface end up, and so the interface's dipole. Melting eight pairs again in r²SCAN moved their mean barriers by up to 0.7 eV, and the standard errors leave that out.", "A stack has a gap if r²SCAN gives it over 0.3 eV at its one k-point. The others are averaged in, and the mean is unsound if they are the majority.", "By our own rule, a cell is partly crystallised if its cations' strongest Bragg peak is over half a perfect crystal's. Glassy ones have 0.15 to 0.4 of it, and some lie between.", "The hybrid's gaps of these glasses can miss those of real films by about 2 eV either way. Silica's is 9.9 eV against a measured 8.9 (Afanas'ev and Stesmans, 2000)."], "this_stack": {"electron_barrier_ev": 2.69, "hole_barrier_ev": 2.547, "r2scan_gap_at_one_k_point_ev": 1.051}, "mean_of_all_stacks": {"electron_barrier_ev": 2.441, "hole_barrier_ev": 2.795, "percent_with_a_gap": 90.0}, "partly_crystallised": false, "strongest_bragg_peak_of_the_cations": 0.254, "mean_atom_of_the_channel_faces": {"bonds_to_insulator_anions": 2.0, "bonds_to_insulator_cations": 0.25, "bonds_along_the_face": 0.0, "share_with_under_four_bonds": 0.0}, "largest_force_left_ev_angstrom": 0.203, "quench_ps": 14.4, "structure_from_learned_potential": {"lattice_angstrom": [[11.361, 0.0, 0.0], [0.0, 11.361, 0.0], [0.0, 0.0, 32.033]], "sites_fractional": [["Ge", 0.9935, 0.995, 0.4406], ["Ge", 0.2718, 0.279, 0.4391], ["Ge", 0.0337, 0.5394, 0.4419], ["Ge", 0.2517, 0.752, 0.4381], ["Ge", 0.5234, 0.0504, 0.4419], ["Ge", 0.7564, 0.2423, 0.4452], ["Ge", 0.4941, 0.4794, 0.4444], ["Ge", 0.7716, 0.774, 0.4422], ["Ge", 0.1283, 0.3877, 0.3985], ["Ge", 0.3842, 0.1453, 0.3947], ["Ge", 0.1346, 0.886, 0.3966], ["Ge", 0.3882, 0.6259, 0.3997], ["Ge", 0.6371, 0.3769, 0.4007], ["Ge", 0.8808, 0.1312, 0.3973], ["Ge", 0.6224, 0.8862, 0.4026], ["Ge", 0.8812, 0.6333, 0.3987], ["Ge", 0.0058, 0.257, 0.3551], ["Ge", 0.2597, 0.0098, 0.3543], ["Ge", 0.0052, 0.7573, 0.3542], ["Ge", 0.2569, 0.5065, 0.3546], ["Ge", 0.5125, 0.2615, 0.3525], ["Ge", 0.751, 0.0025, 0.3555], ["Ge", 0.506, 0.7557, 0.3562], ["Ge", 0.7565, 0.5044, 0.3561], ["Ge", 0.125, 0.125, 0.3103], ["Ge", 0.375, 0.375, 0.3103], ["Ge", 0.125, 0.625, 0.3103], ["Ge", 0.375, 0.875, 0.3103], ["Ge", 0.625, 0.125, 0.3103], ["Ge", 0.875, 0.375, 0.3103], ["Ge", 0.625, 0.625, 0.3103], ["Ge", 0.875, 0.875, 0.3103], ["Ge", 0.0, 0.0, 0.266], ["Ge", 0.25, 0.25, 0.266], ["Ge", 0.0, 0.5, 0.266], ["Ge", 0.25, 0.75, 0.266], ["Ge", 0.5, 0.0, 0.266], ["Ge", 0.75, 0.25, 0.266], ["Ge", 0.5, 0.5, 0.266], ["Ge", 0.75, 0.75, 0.266], ["Ge", 0.125, 0.375, 0.2217], ["Ge", 0.375, 0.125, 0.2217], ["Ge", 0.125, 0.875, 0.2217], ["Ge", 0.375, 0.625, 0.2217], ["Ge", 0.625, 0.375, 0.2217], ["Ge", 0.875, 0.125, 0.2217], ["Ge", 0.625, 0.875, 0.2217], ["Ge", 0.875, 0.625, 0.2217], ["Ge", 0.0, 0.25, 0.1773], ["Ge", 0.25, 0.0, 0.1773], ["Ge", 0.0, 0.75, 0.1773], ["Ge", 0.25, 0.5, 0.1773], ["Ge", 0.5, 0.25, 0.1773], ["Ge", 0.75, 0.0, 0.1773], ["Ge", 0.5, 0.75, 0.1773], ["Ge", 0.75, 0.5, 0.1773], ["Ge", 0.125, 0.125, 0.133], ["Ge", 0.375, 0.375, 0.133], ["Ge", 0.125, 0.625, 0.133], ["Ge", 0.375, 0.875, 0.133], ["Ge", 0.625, 0.125, 0.133], ["Ge", 0.875, 0.375, 0.133], ["Ge", 0.625, 0.625, 0.133], ["Ge", 0.875, 0.875, 0.133], ["Ge", 0.0053, 0.9934, 0.0863], ["Ge", 0.2525, 0.2514, 0.0878], ["Ge", 0.0048, 0.4929, 0.0866], ["Ge", 0.2474, 0.7555, 0.0881], ["Ge", 0.5056, 0.993, 0.0888], ["Ge", 0.7556, 0.2485, 0.0878], ["Ge", 0.5028, 0.4944, 0.0885], ["Ge", 0.7559, 0.7495, 0.0878], ["Ge", 0.1329, 0.3715, 0.039], ["Ge", 0.3831, 0.1232, 0.0479], ["Ge", 0.1279, 0.8714, 0.0372], ["Ge", 0.3794, 0.6302, 0.0488], ["Ge", 0.6286, 0.3697, 0.0433], ["Ge", 0.8875, 0.1269, 0.0434], ["Ge", 0.6377, 0.878, 0.0425], ["Ge", 0.8827, 0.6242, 0.044], ["Ge", 0.038, 0.2134, 0.9945], ["Ge", 0.2623, 0.0125, 0.9993], ["Ge", 0.0092, 0.7262, 0.9923], ["Ge", 0.2423, 0.5316, 0.002], ["Ge", 0.5173, 0.2262, 0.0006], ["Ge", 0.7425, 0.0288, 0.9988], ["Ge", 0.5288, 0.7245, 0.0045], ["Ge", 0.7459, 0.5083, 0.002], ["O", 0.4346, 0.1263, 0.8036], ["Mg", 0.6177, 0.4998, 0.853], ["Mg", 0.6753, 0.9703, 0.6877], ["Mg", 0.1502, 0.1657, 0.6984], ["O", 0.4106, 0.281, 0.8736], ["Mg", 0.4225, 0.3689, 0.6061], ["Mg", 0.3758, 0.3969, 0.9189], ["O", 0.8043, 0.9291, 0.6485], ["O", 0.5407, 0.5072, 0.4953], ["Mg", 0.3938, 0.8528, 0.9188], ["O", 0.3595, 0.4556, 0.7306], ["O", 0.9001, 0.8698, 0.4511], ["Mg", 0.8472, 0.4969, 0.6106], ["Mg", 0.8853, 0.4101, 0.531], ["O", 0.9344, 0.2268, 0.8068], ["O", 0.1491, 0.6412, 0.4593], ["O", 0.9743, 0.4392, 0.6565], ["Mg", 0.5617, 0.6161, 0.9257], ["O", 0.2724, 0.0697, 0.5531], ["Mg", 0.2799, 0.7602, 0.7751], ["O", 0.2776, 0.501, 0.6328], ["O", 0.8054, 0.9951, 0.951], ["O", 0.4928, 0.9554, 0.7275], ["Mg", 0.3761, 0.28, 0.7538], ["O", 0.5098, 0.4262, 0.8058], ["Hf", 0.9646, 0.4309, 0.7194], ["Mg", 0.204, 0.9157, 0.8601], ["Mg", 0.875, 0.569, 0.9065], ["Mg", 0.1199, 0.5567, 0.6556], ["Hf", 0.6451, 0.3687, 0.7694], ["O", 0.5371, 0.0554, 0.8854], ["O", 0.0243, 0.2024, 0.5573], ["O", 0.1486, 0.0705, 0.794], ["Mg", 0.4091, 0.0718, 0.6811], ["O", 0.4597, 0.0616, 0.4916], ["O", 0.8647, 0.8058, 0.5698], ["Mg", 0.3074, 0.6627, 0.6047], ["O", 0.5495, 0.4718, 0.6634], ["O", 0.5538, 0.2483, 0.5556], ["O", 0.7046, 0.6147, 0.8894], ["Mg", 0.2147, 0.0592, 0.6105], ["O", 0.1143, 0.2322, 0.861], ["Mg", 0.1359, 0.1198, 0.5221], ["O", 0.7583, 0.6102, 0.6461], ["Mg", 0.9501, 0.0151, 0.6569], ["O", 0.6298, 0.5441, 0.7483], ["Mg", 0.1011, 0.2439, 0.7874], ["O", 0.6224, 0.775, 0.5913], ["Mg", 0.8377, 0.3064, 0.9263], ["Mg", 0.2096, 0.444, 0.5801], ["O", 0.2334, 0.2037, 0.4836], ["Mg", 0.6668, 0.771, 0.8669], ["Mg", 0.9239, 0.8298, 0.513], ["O", 0.0698, 0.7568, 0.5338], ["O", 0.0728, 0.0031, 0.7027], ["Mg", 0.4572, 0.5558, 0.7662], ["O", 0.0022, 0.0312, 0.495], ["Mg", 0.8203, 0.7634, 0.6726], ["O", 0.9905, 0.7764, 0.6869], ["O", 0.8135, 0.4592, 0.9563], ["O", 0.9059, 0.4013, 0.8814], ["O", 0.6828, 0.2172, 0.8015], ["O", 0.2302, 0.4565, 0.8827], ["O", 0.6264, 0.6041, 0.9846], ["O", 0.9861, 0.2315, 0.9439], ["O", 0.1474, 0.7133, 0.627], ["O", 0.147, 0.2042, 0.6373], ["O", 0.1551, 0.1128, 0.9747], ["O", 0.0413, 0.9803, 0.8831], ["Mg", 0.4034, 0.8196, 0.698], ["O", 0.8235, 0.2766, 0.4935], ["Mg", 0.2886, 0.1881, 0.8418], ["Mg", 0.3926, 0.5319, 0.6783], ["Mg", 0.7372, 0.6938, 0.5519], ["O", 0.5462, 0.9911, 0.6473], ["O", 0.7295, 0.2224, 0.8875], ["Mg", 0.028, 0.8037, 0.5909], ["Mg", 0.2382, 0.7501, 0.5285], ["O", 0.6317, 0.1306, 0.9789], ["Mg", 0.3592, 0.4257, 0.8392], ["O", 0.3741, 0.3843, 0.4613], ["O", 0.3193, 0.5199, 0.9558], ["Hf", 0.4788, 0.8676, 0.6086], ["O", 0.7666, 0.5263, 0.5545], ["Mg", 0.8259, 0.1273, 0.7755], ["Mg", 0.7768, 0.2154, 0.6879], ["O", 0.7731, 0.9033, 0.8754], ["O", 0.2769, 0.0589, 0.8841], ["O", 0.7099, 0.7436, 0.8045], ["Mg", 0.5362, 0.1364, 0.609], ["Mg", 0.1879, 0.6108, 0.9155], ["Mg", 0.1095, 0.6417, 0.8266], ["O", 0.305, 0.142, 0.7232], ["Mg", 0.7695, 0.5966, 0.7825], ["Mg", 0.0772, 0.5844, 0.533], ["O", 0.3128, 0.944, 0.6492], ["Mg", 0.0086, 0.0832, 0.8344], ["O", 0.9856, 0.4984, 0.4915], ["Mg", 0.7012, 0.522, 0.6944], ["O", 0.4338, 0.2645, 0.957], ["Mg", 0.5772, 0.1002, 0.7637], ["Mg", 0.7, 0.0523, 0.904], ["O", 0.9367, 0.7477, 0.9449], ["Mg", 0.3771, 0.9491, 0.5282], ["O", 0.8437, 0.3332, 0.5857], ["O", 0.0408, 0.4613, 0.5781], ["Hf", 0.5928, 0.8187, 0.761], ["Mg", 0.813, 0.3023, 0.8406], ["Mg", 0.7855, 0.9031, 0.816], ["Mg", 0.3704, 0.2058, 0.5291], ["Mg", 0.6222, 0.4244, 0.5477], ["Mg", 0.3813, 0.6812, 0.8567], ["Hf", 0.145, 0.8572, 0.6702], ["O", 0.5164, 0.9956, 0.5666], ["Mg", 0.5576, 0.2006, 0.8512], ["O", 0.3253, 0.3502, 0.5558], ["O", 0.7826, 0.3679, 0.7181], ["O", 0.4866, 0.7513, 0.9533], ["O", 0.3087, 0.8286, 0.4815], ["O", 0.0937, 0.7675, 0.7849], ["Mg", 0.6105, 0.1018, 0.5277], ["Mg", 0.3126, 0.0335, 0.7726], ["Mg", 0.4081, 0.1236, 0.9178], ["O", 0.7471, 0.4498, 0.8149], ["O", 0.3011, 0.6022, 0.8063], ["Mg", 0.3945, 0.4945, 0.5304], ["O", 0.6945, 0.8084, 0.7129], ["Mg", 0.5414, 0.3033, 0.6753], ["O", 0.9118, 0.9865, 0.7925], ["O", 0.3244, 0.8928, 0.8104], ["O", 0.1106, 0.5413, 0.717], ["Mg", 0.1206, 0.1188, 0.9104], ["O", 0.5014, 0.5116, 0.5798], ["O", 0.467, 0.5344, 0.8824], ["O", 0.0401, 0.5919, 0.8798], ["O", 0.2423, 0.8019, 0.7171], ["O", 0.6556, 0.1277, 0.4632], ["O", 0.5411, 0.2603, 0.7334], ["O", 0.4985, 0.8026, 0.868], ["O", 0.7621, 0.0697, 0.559], ["O", 0.1277, 0.6252, 0.9768], ["O", 0.6592, 0.2165, 0.6446], ["Mg", 0.0572, 0.9423, 0.7641], ["O", 0.449, 0.7216, 0.7488], ["Hf", 0.0091, 0.2867, 0.612], ["O", 0.421, 0.2232, 0.6417], ["O", 0.0747, 0.9504, 0.6183], ["O", 0.2598, 0.3245, 0.7974], ["Mg", 0.9104, 0.8978, 0.9133], ["Mg", 0.2136, 0.4739, 0.7643], ["O", 0.257, 0.7597, 0.8899], ["Mg", 0.474, 0.9619, 0.8382], ["O", 0.3503, 0.811, 0.5689], ["O", 0.2519, 0.5867, 0.5467], ["O", 0.7616, 0.7495, 0.4952], ["Mg", 0.7492, 0.9155, 0.5917], ["Mg", 0.0254, 0.6839, 0.7368], ["O", 0.069, 0.4766, 0.8024], ["O", 0.6233, 0.9585, 0.7986], ["Mg", 0.5835, 0.611, 0.6228], ["Mg", 0.8901, 0.1397, 0.5263], ["Hf", 0.0711, 0.4081, 0.8603], ["O", 0.8831, 0.584, 0.7384], ["O", 0.7348, 0.0917, 0.7258], ["O", 0.3604, 0.9813, 0.9589], ["O", 0.9018, 0.1783, 0.646], ["O", 0.0614, 0.288, 0.7296], ["Mg", 0.7712, 0.1917, 0.6028], ["O", 0.4369, 0.7109, 0.6477]]}, "structure_after_r2scan": {"lattice_angstrom": [[11.361, 0.0, 0.0], [0.0, 11.361, 0.0], [0.0, 0.0, 32.033]], "sites_fractional": [["Ge", 0.9752, 0.9829, 0.4404], ["Ge", 0.2575, 0.2743, 0.4391], ["Ge", 0.0254, 0.5305, 0.4433], ["Ge", 0.2404, 0.744, 0.4375], ["Ge", 0.5043, 0.0434, 0.4433], ["Ge", 0.7371, 0.2316, 0.4464], ["Ge", 0.482, 0.4707, 0.4451], ["Ge", 0.7577, 0.7644, 0.439], ["Ge", 0.1193, 0.3845, 0.398], ["Ge", 0.3723, 0.1411, 0.3953], ["Ge", 0.1248, 0.8817, 0.3977], ["Ge", 0.3811, 0.6214, 0.4005], ["Ge", 0.6267, 0.3718, 0.4014], ["Ge", 0.8694, 0.126, 0.3986], ["Ge", 0.6115, 0.8834, 0.4026], ["Ge", 0.8753, 0.6272, 0.3984], ["Ge", 0.9988, 0.2508, 0.3551], ["Ge", 0.2526, 0.0034, 0.3541], ["Ge", 0.0003, 0.7522, 0.354], ["Ge", 0.2525, 0.502, 0.3544], ["Ge", 0.5056, 0.2547, 0.3528], ["Ge", 0.7445, 0.9986, 0.3552], ["Ge", 0.5, 0.7503, 0.3557], ["Ge", 0.7511, 0.4981, 0.3556], ["Ge", 0.125, 0.125, 0.3103], ["Ge", 0.375, 0.375, 0.3103], ["Ge", 0.125, 0.625, 0.3103], ["Ge", 0.375, 0.875, 0.3103], ["Ge", 0.625, 0.125, 0.3103], ["Ge", 0.875, 0.375, 0.3103], ["Ge", 0.625, 0.625, 0.3103], ["Ge", 0.875, 0.875, 0.3103], ["Ge", 0.0, 0.0, 0.266], ["Ge", 0.25, 0.25, 0.266], ["Ge", 0.0, 0.5, 0.266], ["Ge", 0.25, 0.75, 0.266], ["Ge", 0.5, 0.0, 0.266], ["Ge", 0.75, 0.25, 0.266], ["Ge", 0.5, 0.5, 0.266], ["Ge", 0.75, 0.75, 0.266], ["Ge", 0.125, 0.375, 0.2217], ["Ge", 0.375, 0.125, 0.2217], ["Ge", 0.125, 0.875, 0.2217], ["Ge", 0.375, 0.625, 0.2217], ["Ge", 0.625, 0.375, 0.2217], ["Ge", 0.875, 0.125, 0.2217], ["Ge", 0.625, 0.875, 0.2217], ["Ge", 0.875, 0.625, 0.2217], ["Ge", 0.0, 0.25, 0.1773], ["Ge", 0.25, 0.0, 0.1773], ["Ge", 0.0, 0.75, 0.1773], ["Ge", 0.25, 0.5, 0.1773], ["Ge", 0.5, 0.25, 0.1773], ["Ge", 0.75, 0.0, 0.1773], ["Ge", 0.5, 0.75, 0.1773], ["Ge", 0.75, 0.5, 0.1773], ["Ge", 0.125, 0.125, 0.133], ["Ge", 0.375, 0.375, 0.133], ["Ge", 0.125, 0.625, 0.133], ["Ge", 0.375, 0.875, 0.133], ["Ge", 0.625, 0.125, 0.133], ["Ge", 0.875, 0.375, 0.133], ["Ge", 0.625, 0.625, 0.133], ["Ge", 0.875, 0.875, 0.133], ["Ge", 0.0016, 0.995, 0.0879], ["Ge", 0.2496, 0.2526, 0.0885], ["Ge", 0.0032, 0.4929, 0.0862], ["Ge", 0.2471, 0.7552, 0.0903], ["Ge", 0.5028, 0.9937, 0.0895], ["Ge", 0.7512, 0.2501, 0.088], ["Ge", 0.5007, 0.496, 0.0899], ["Ge", 0.7543, 0.7491, 0.0875], ["Ge", 0.1321, 0.3708, 0.038], ["Ge", 0.3755, 0.1208, 0.0493], ["Ge", 0.1259, 0.8704, 0.0414], ["Ge", 0.3765, 0.6305, 0.0511], ["Ge", 0.6166, 0.3671, 0.0438], ["Ge", 0.8792, 0.1233, 0.0446], ["Ge", 0.6293, 0.8751, 0.0427], ["Ge", 0.8751, 0.6181, 0.0427], ["Ge", 0.0263, 0.2115, 0.9964], ["Ge", 0.2494, 0.0113, 0.0024], ["Ge", 0.0191, 0.7223, 0.9977], ["Ge", 0.2537, 0.5258, 0.0026], ["Ge", 0.5048, 0.2217, 0.001], ["Ge", 0.7333, 0.0243, 0.0003], ["Ge", 0.5175, 0.7241, 0.0045], ["Ge", 0.7294, 0.5043, 0.002], ["O", 0.395, 0.1011, 0.806], ["Mg", 0.5684, 0.4806, 0.8531], ["Mg", 0.6384, 0.9501, 0.6873], ["Mg", 0.1086, 0.1455, 0.6993], ["O", 0.3706, 0.2591, 0.8756], ["Mg", 0.4447, 0.3267, 0.6006], ["Mg", 0.3394, 0.3786, 0.92], ["O", 0.7641, 0.9035, 0.6482], ["O", 0.5316, 0.4918, 0.496], ["Mg", 0.3583, 0.8413, 0.9196], ["O", 0.3188, 0.4302, 0.7319], ["O", 0.8871, 0.8554, 0.4529], ["Mg", 0.8158, 0.4842, 0.6113], ["Mg", 0.8844, 0.3839, 0.5335], ["O", 0.8924, 0.1984, 0.8075], ["O", 0.1418, 0.6321, 0.4595], ["O", 0.9367, 0.4207, 0.6567], ["Mg", 0.5015, 0.5837, 0.9314], ["O", 0.2375, 0.0534, 0.5523], ["Mg", 0.2389, 0.7367, 0.7753], ["O", 0.2356, 0.4891, 0.6359], ["O", 0.7829, 0.9795, 0.9519], ["O", 0.4432, 0.9354, 0.7317], ["Mg", 0.3342, 0.2581, 0.755], ["O", 0.4682, 0.4033, 0.8066], ["Hf", 0.9245, 0.4095, 0.7198], ["Mg", 0.167, 0.9016, 0.8587], ["Mg", 0.8184, 0.5292, 0.9002], ["Mg", 0.0814, 0.5391, 0.6574], ["Hf", 0.6053, 0.3439, 0.771], ["O", 0.5039, 0.0325, 0.8871], ["O", 0.9876, 0.1971, 0.5555], ["O", 0.1112, 0.0454, 0.7969], ["Mg", 0.3613, 0.0457, 0.6821], ["O", 0.4367, 0.0502, 0.4933], ["O", 0.8368, 0.7831, 0.5669], ["Mg", 0.2636, 0.6458, 0.6075], ["O", 0.5121, 0.4317, 0.6614], ["O", 0.5578, 0.2255, 0.5644], ["O", 0.6519, 0.5846, 0.8931], ["Mg", 0.1772, 0.0378, 0.6104], ["O", 0.0778, 0.2114, 0.8622], ["Mg", 0.1058, 0.1188, 0.5215], ["O", 0.7184, 0.5851, 0.6484], ["Mg", 0.908, 0.9939, 0.6562], ["O", 0.5884, 0.5158, 0.7476], ["Mg", 0.0597, 0.225, 0.7898], ["O", 0.5955, 0.7468, 0.5885], ["Mg", 0.8064, 0.2784, 0.9288], ["Mg", 0.1978, 0.4077, 0.5849], ["O", 0.2105, 0.1993, 0.4832], ["Mg", 0.6206, 0.743, 0.8712], ["Mg", 0.9024, 0.7879, 0.5112], ["O", 0.0486, 0.7271, 0.5346], ["O", 0.0285, 0.9837, 0.704], ["Mg", 0.4172, 0.5325, 0.7663], ["O", 0.9823, 0.0293, 0.493], ["Mg", 0.7782, 0.7411, 0.6745], ["O", 0.9471, 0.7563, 0.6889], ["O", 0.7849, 0.4415, 0.9564], ["O", 0.8694, 0.3709, 0.8826], ["O", 0.6415, 0.1937, 0.8041], ["O", 0.1859, 0.4381, 0.8922], ["O", 0.6122, 0.6036, 0.9857], ["O", 0.9653, 0.2216, 0.9468], ["O", 0.1051, 0.6955, 0.6283], ["O", 0.1103, 0.1852, 0.6373], ["O", 0.1396, 0.1078, 0.9775], ["O", 0.007, 0.9651, 0.8846], ["Mg", 0.3637, 0.7977, 0.6972], ["O", 0.7948, 0.2651, 0.4961], ["Mg", 0.2517, 0.1638, 0.842], ["Mg", 0.3553, 0.4893, 0.6776], ["Mg", 0.7092, 0.6713, 0.5479], ["O", 0.498, 0.9492, 0.6508], ["O", 0.7014, 0.1936, 0.8901], ["Mg", 0.9978, 0.7852, 0.5896], ["Mg", 0.2174, 0.7202, 0.5263], ["O", 0.6275, 0.133, 0.9831], ["Mg", 0.3166, 0.4067, 0.8406], ["O", 0.3616, 0.3758, 0.4621], ["O", 0.3572, 0.4959, 0.9643], ["Hf", 0.4528, 0.8327, 0.6069], ["O", 0.7676, 0.5139, 0.5518], ["Mg", 0.7814, 0.0967, 0.7786], ["Mg", 0.7444, 0.1874, 0.6897], ["O", 0.7386, 0.869, 0.8794], ["O", 0.2444, 0.0373, 0.8865], ["O", 0.6604, 0.716, 0.8071], ["Mg", 0.5034, 0.0926, 0.6133], ["Mg", 0.1035, 0.6416, 0.917], ["Mg", 0.0627, 0.6138, 0.8249], ["O", 0.263, 0.1218, 0.7246], ["Mg", 0.7241, 0.573, 0.7827], ["Mg", 0.0611, 0.5554, 0.5383], ["O", 0.2621, 0.9261, 0.6516], ["Mg", 0.968, 0.06, 0.8356], ["O", 0.9829, 0.4758, 0.4918], ["Mg", 0.6582, 0.4874, 0.6937], ["O", 0.4184, 0.2467, 0.9572], ["Mg", 0.5356, 0.0761, 0.765], ["Mg", 0.669, 0.026, 0.9038], ["O", 0.973, 0.7538, 0.9471], ["Mg", 0.346, 0.9316, 0.5292], ["O", 0.8045, 0.3211, 0.5877], ["O", 0.0241, 0.4297, 0.5791], ["Hf", 0.5489, 0.7998, 0.7622], ["Mg", 0.7741, 0.2771, 0.8418], ["Mg", 0.7451, 0.8711, 0.8191], ["Mg", 0.3366, 0.182, 0.5274], ["Mg", 0.6307, 0.403, 0.5457], ["Mg", 0.3328, 0.6633, 0.8587], ["Hf", 0.1028, 0.8399, 0.6715], ["O", 0.4886, 0.9719, 0.5675], ["Mg", 0.5167, 0.1759, 0.8511], ["O", 0.3209, 0.3257, 0.5575], ["O", 0.744, 0.342, 0.7192], ["O", 0.4574, 0.7413, 0.9551], ["O", 0.2921, 0.8136, 0.4831], ["O", 0.0521, 0.745, 0.7857], ["Mg", 0.5855, 0.0818, 0.5304], ["Mg", 0.277, 0.0075, 0.7724], ["Mg", 0.3773, 0.1085, 0.9184], ["O", 0.7039, 0.4281, 0.8176], ["O", 0.2546, 0.5788, 0.8083], ["Mg", 0.3852, 0.473, 0.5328], ["O", 0.6526, 0.7896, 0.7149], ["Mg", 0.5031, 0.2647, 0.6776], ["O", 0.8705, 0.9578, 0.7959], ["O", 0.2861, 0.8681, 0.8111], ["O", 0.0696, 0.52, 0.7192], ["Mg", 0.0899, 0.0997, 0.9116], ["O", 0.5046, 0.4802, 0.5778], ["O", 0.4181, 0.5147, 0.8816], ["O", 0.983, 0.5789, 0.8787], ["O", 0.2018, 0.7789, 0.7172], ["O", 0.6344, 0.1183, 0.4649], ["O", 0.4994, 0.2362, 0.7362], ["O", 0.4549, 0.7824, 0.8698], ["O", 0.7366, 0.047, 0.5592], ["O", 0.1356, 0.6182, 0.9797], ["O", 0.6226, 0.1712, 0.649], ["Mg", 0.0152, 0.9204, 0.7655], ["O", 0.4084, 0.6985, 0.7501], ["Hf", 0.9715, 0.2676, 0.6137], ["O", 0.3884, 0.1902, 0.6409], ["O", 0.0331, 0.9324, 0.6183], ["O", 0.2224, 0.3015, 0.7996], ["Mg", 0.8846, 0.879, 0.9145], ["Mg", 0.1726, 0.4489, 0.7653], ["O", 0.2149, 0.7523, 0.8921], ["Mg", 0.4358, 0.9395, 0.8394], ["O", 0.3156, 0.7912, 0.5697], ["O", 0.2361, 0.5597, 0.5494], ["O", 0.7413, 0.7234, 0.4907], ["Mg", 0.7261, 0.8925, 0.5899], ["Mg", 0.9838, 0.6632, 0.7374], ["O", 0.034, 0.4452, 0.8066], ["O", 0.5868, 0.9364, 0.8009], ["Mg", 0.5526, 0.5843, 0.6228], ["Mg", 0.8602, 0.1184, 0.5262], ["Hf", 0.0371, 0.3847, 0.8653], ["O", 0.8458, 0.5585, 0.7421], ["O", 0.6945, 0.0667, 0.728], ["O", 0.3404, 0.9712, 0.9616], ["O", 0.8638, 0.1582, 0.6462], ["O", 0.0233, 0.2696, 0.7314], ["Mg", 0.72, 0.1822, 0.6006], ["O", 0.4065, 0.6868, 0.6462]]}, "definitions": "The barrier for holes is the channel's valence edge less the insulator's, and that for electrons is the insulator's conduction edge less the channel's. By our own rule, the glass's valence edge passes over one filled level for every 20 anions, which in oxides usually puts it 0.2 to 0.7 eV under the highest, and with nitrogen can put it further. Its conduction edge passes over up to as many empty levels that are spread over fewer than ten atoms.", "run_times": ["r²SCAN and HSE06 on the channel's crystal in our DFT code (8 atoms): 44 s on 16 vCPUs (Intel Xeon).", "melt, quench and vibrations of the glass with PET-MAD, 6 runs (126 atoms): 3,063 to 3,180 s each on 4 vCPUs (AMD EPYC).", "r²SCAN relaxation of the glass in our DFT code, 6 runs (126 atoms): 109 to 370 s each on 16 vCPUs (AMD EPYC, Intel Xeon).", "levels of the glass in our DFT code, once with HSE06 and twice with dielectric-dependent PBE0, 6 runs (126 atoms): 371 to 721 s each on 16 vCPUs (AMD EPYC).", "melt and quench of the insulator on the channel with PET-MAD, 10 runs (257 atoms): 1,273 to 5,210 s each on 16 vCPUs (AMD EPYC).", "r²SCAN relaxation of the stack in our DFT code, 10 runs (257 atoms): 260 to 1,007 s each on 16 vCPUs (AMD EPYC, Intel Xeon)."]}